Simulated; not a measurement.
{"compound": "Ga2(C6H14NO)2(tBu)4", "formula": "C28H64Ga2N2O2", "g_per_mol": 600.3, "ligands_with_charges_guessed_from_their_bond_lengths": {"C6H14NO": "CC(C)(C)NCC[O-], bound by 1 O to 2 metal atoms", "tBu": "C[C-](C)C, bound by 1 C"}, "crystal": "The start is a measured structure (at 153 K, Willner et al., 2008, doi:10.1039/b811792f; COD 7004760). As it's used here, it's in P2_1/c and is made of molecules, with 2 C28H64Ga2N2O2 in a primitive cell.", "method": "Plane-wave PAW DFT in VASP 6.6.1, at 520 eV, without spin–orbit coupling. rev-vdW-DF2 relaxed the crystal, with its cell and in its starting symmetry unless a mode at Γ proved clearly unstable, and the free molecule. r²SCAN-D4, r²SCAN+rVV10 and, in all but the dearest crystals, PBE0-D4 are single points on those structures. The compound is taken to stay this crystal and to evaporate whole: melting, other crystal forms, the loss of a ligand and decomposition weren't calculated, so a value doesn't show that it can be sublimed. Each molecule is in a cube that keeps it over 9 Å from its images, with a dipole correction. The crystal's k-mesh is 2×2×1 for its energies, in a primitive cell of 8.8×11.2×17.1 Å, and repeats over at least 10.5 Å for its relaxation. PBE0's exact exchange is cut off at 7 Å in both phases. No other size of molecule was tried in the vapour. Its vibrations weren't calculated, so it has no vapour pressure, and the crystal's stability is untested.", "known_errors": ["In a check against measurements, rev-vdW-DF2 met our marks for enthalpies and temperatures, but missed our mark for changes between like compounds. They're mostly halides, carbonyls, cyclopentadienyls and β-diketonates, with no amide or alkoxide. Some vibrations, single points and gases' shapes were redone after its first scores.", "On 69 measured crystals the enthalpy's mean error was 13% in rev-vdW-DF2, 13% in r²SCAN-D4, 19% in r²SCAN+rVV10 and 11% in PBE0-D4, with biases of +8%, +3%, +17% and +3%. Part of that is the measurements', as two of one compound differ by 13% on average, in the 39 that have several. In rev-vdW-DF2 the change between 92 like pairs was off by 14 kJ/mol (81% of its mean size), with the right sign in 40 of the 53 changes of 10 kJ/mol or more.", "On 29, the kelvins at which a measured pressure is reached were off by 8%, 12%, 8% and 12%, in that order of methods, and the pressures by a mean 1.0, 1.6, 1.0 and 1.7 powers of ten. For the 16 metal-organics, hypothetical packings included, log10 of the calculated pressure over the measured one averaged +1.2, +1.9, +0.1 and +2.4, and 9 M(acac)3's entropies of sublimation were 12 to 20% too high, which r²SCAN+rVV10's high enthalpies offset.", "Hypothetical packings were off by 24% in 25 enthalpies and 15% in 6 temperatures, in rev-vdW-DF2. The worst temperature, ZrBr4's, was off by -44%.", "A second DFT program, our DFT code, repeated 44 early crystals' static energies on the same structures. It differed by a mean 1.5% in r²SCAN+rVV10, but was always lower in rev-vdW-DF2: by 4 to 7% for compounds with carbon, and by up to 18% for halides.", "In small crystals, 680 eV (six tested) or finer grids (five) moved the static energies by 0.6% at most. Another 3 Å on the least vacuum and the mesh's least repeat (eleven) moved them by up to 0.3%, or 2% in SbI3. A larger cell for the vibrations moved six crystals' entropies by up to 1.6%, and their lowest optical modes by up to 7%, but in 39 whose first cell had forces of over 0.04 eV/Å it moved the entropy by up to 6%, and in 17 of those a low mode by 10 to 58%. ", "For a random 30 early molecules of over 35 atoms, a longer search of the gas's shapes, from another seed, gained at most 0.6 kJ/mol (0.3% of the static energy). "], "spin": {"net_unpaired_electrons": "0", "about": "No other spin of the crystal's own molecule was calculated. The monomer's spin was chosen separately."}, "sublimation": [{"change": "Ga2(C6H14NO)2(tBu)4, crystal → Ga2(C6H14NO)2(tBu)4, gas", "static_energy_kJ_per_mol": {"rev-vdW-DF2": 163.2, "r²SCAN-D4": 143.1, "r²SCAN+rVV10": 167.8, "PBE0-D4": 132.1, "range": "35.7 kJ/mol, 24% of their mean size"}, "enthalpy_at_298_K_kJ_per_mol_guessed_as_2RT_less": {"rev-vdW-DF2": 158.3, "r²SCAN-D4": 138.2, "r²SCAN+rVV10": 162.8, "PBE0-D4": 127.2, "range": "35.6 kJ/mol, 24% of their mean size"}}, {"change": "1/2 Ga2(C6H14NO)2(tBu)4, crystal → GaC14H32NO (the monomer), gas", "static_energy_kJ_per_mol": {"rev-vdW-DF2": 104.8, "r²SCAN-D4": 97.3, "r²SCAN+rVV10": 109.8, "PBE0-D4": 92.1, "range": "17.7 kJ/mol, 18% of their mean size"}, "enthalpy_at_298_K_kJ_per_mol_guessed_as_2RT_less": {"rev-vdW-DF2": 99.8, "r²SCAN-D4": 92.4, "r²SCAN+rVV10": 104.8, "PBE0-D4": 87.1, "range": "17.7 kJ/mol, 18% of their mean size"}}], "parts_of_the_first_static_energy_kJ_per_mol": {"parting_the_rigid_molecules_in_rev-vdW-DF2": 171.6, "their_relaxing_in_the_gas_in_rev-vdW-DF2": -8.4, "the_D4_term_of_r²SCAN-D4": 101.9, "the_D4_term_of_PBE0-D4": 151.0}, "in_rev-vdW-DF2": {"mean_bonds_Å": {"measured": {"Ga–O": 1.955, "Ga–C": 2.012}, "relaxed_crystal": {"Ga–O": 1.992, "Ga–C": 2.028}, "gas": {"Ga–O": 1.996, "Ga–C": 2.029}}, "crystal": {"density_g_per_cm3": 1.191, "short_contacts_between_molecules_Å": {"H···H": 2.11, "C···H": 2.85, "C···C": 3.54}, "space_group": "P2_1/c", "hall_symbol": "-P 2ybc", "cell_Å_and_degrees": [11.212, 17.102, 8.838, 90.0, 98.977, 90.0], "fractional_sites": "Ga 0.6107 0.9475 0.0612; O 0.4568 0.9464 0.9138; N 0.2350 0.8268 0.6590; C 0.0336 0.8880 0.6150; C 0.1538 0.8796 0.3978; C 0.0726 0.7582 0.5029; C 0.5786 0.7927 0.1819; C 0.4912 0.8992 0.3233; C 0.7136 0.8794 0.3586; C 0.7096 0.9239 0.7782; C 0.8166 0.0262 0.9515; C 0.8465 0.8858 0.0154; C 0.3088 0.8955 0.7066; C 0.3908 0.8783 0.8571; C 0.1255 0.8394 0.5436; C 0.5969 0.8767 0.2419; C 0.7533 0.9466 0.9455; H 0.2873 0.7849 0.6183; H 0.0645 0.9485 0.6404; H 0.0155 0.8607 0.7220; H 0.9481 0.8917 0.5349; H 0.1935 0.9381 0.4222; H 0.2174 0.8440 0.3434; H 0.0709 0.8871 0.3138; H 0.0527 0.7281 0.6063; H 0.1361 0.7221 0.4489; H 0.9882 0.7629 0.4206; H 0.5789 0.7522 0.2801; H 0.6511 0.7731 0.1194; H 0.4916 0.7848 0.1056; H 0.4838 0.8572 0.4174; H 0.4042 0.8985 0.2456; H 0.5032 0.9579 0.3750; H 0.7046 0.8408 0.4572; H 0.7335 0.9386 0.4056; H 0.7925 0.8588 0.3097; H 0.7873 0.9231 0.7143; H 0.6421 0.9648 0.7195; H 0.6695 0.8648 0.7683; H 0.8949 0.0229 0.8891; H 0.7572 0.0731 0.8974; H 0.8520 0.0446 0.0697; H 0.8085 0.8263 0.0165; H 0.8872 0.9009 0.1336; H 0.9212 0.8832 0.9470; H 0.3646 0.9165 0.6211; H 0.2482 0.9440 0.7264; H 0.4556 0.8317 0.8394; H 0.3348 0.8562 0.9407"}, "gas": {"Ga2(C6H14NO)2(tBu)4": {"search": "The learned potential OrbMol-v2 relaxed 120 shaken starts, with any groups turned, and no other isomer tried. DFT relaxed the shape that it has in the crystal's start, and the potential's lowest. The second ended lower, by 2.1 kJ/mol.", "ligand_atoms_at_bonding_distance": "Ga has 2 C and 2 O (×2)", "dipole_D": 1.62, "structure_Å": "Ga -0.887 -0.846 -0.677; Ga 0.823 0.426 1.605; O -1.070 0.268 0.976; O 0.995 -0.593 -0.107; N -2.526 2.853 0.904; N 3.045 -1.691 -2.966; C -2.073 4.988 2.040; C -2.940 4.892 -0.306; C -4.456 4.305 1.605; C 4.167 -2.385 -4.982; C 1.949 -3.422 -4.427; C 3.985 -3.959 -3.047; C -0.467 -3.649 0.239; C -1.922 -3.358 -1.750; C -2.779 -2.735 0.509; C -0.899 1.686 -2.205; C -0.968 -0.378 -3.597; C -2.978 0.312 -2.281; C 3.198 2.055 1.378; C 1.191 3.053 0.271; C 1.376 3.054 2.758; C 2.214 -1.902 2.586; C 1.830 -0.153 4.319; C -0.068 -1.580 3.594; C -2.447 1.996 2.080; C 2.081 -1.831 -1.887; C -2.276 0.533 1.692; C 2.094 -0.578 -1.018; C -3.008 4.242 1.081; C 3.262 -2.865 -3.843; C -1.535 -2.753 -0.392; C -1.442 0.260 -2.284; C 1.678 2.257 1.481; C 1.204 -0.873 3.117; H -3.111 2.397 0.195; H 2.788 -0.888 -3.548; H -1.034 4.939 1.684; H -2.114 4.570 3.058; H -2.370 6.046 2.106; H -1.908 4.880 -0.685; H -3.575 4.345 -1.024; H -3.294 5.934 -0.269; H -4.549 3.848 2.602; H -5.139 3.779 0.918; H -4.798 5.349 1.689; H 3.670 -1.593 -5.567; H 5.107 -1.979 -4.578; H 4.404 -3.211 -5.668; H 1.405 -2.639 -4.980; H 1.286 -3.808 -3.637; H 2.153 -4.252 -5.122; H 4.909 -3.560 -2.604; H 3.356 -4.360 -2.237; H 4.244 -4.801 -3.707; H 0.432 -3.729 -0.394; H -0.868 -4.675 0.371; H -0.146 -3.294 1.228; H -2.295 -4.392 -1.606; H -1.063 -3.417 -2.438; H -2.721 -2.792 -2.255; H -3.175 -3.764 0.627; H -3.593 -2.122 0.085; H -2.557 -2.353 1.518; H -1.301 2.291 -3.044; H 0.199 1.709 -2.289; H -1.175 2.186 -1.264; H -1.333 0.220 -4.457; H 0.133 -0.402 -3.669; H -1.337 -1.407 -3.734; H -3.340 0.911 -3.141; H -3.376 0.787 -1.368; H -3.438 -0.687 -2.363; H 3.489 1.546 0.445; H 3.708 3.040 1.381; H 3.609 1.477 2.223; H 1.664 4.057 0.267; H 1.460 2.563 -0.677; H 0.098 3.190 0.284; H 1.855 4.052 2.695; H 0.297 3.226 2.898; H 1.762 2.563 3.664; H 2.454 -2.642 3.376; H 1.832 -2.453 1.713; H 3.164 -1.425 2.289; H 2.767 0.365 4.059; H 1.145 0.588 4.763; H 2.074 -0.889 5.112; H 0.186 -2.368 4.333; H -0.621 -2.063 2.775; H -0.756 -0.879 4.096; H -1.589 2.306 2.704; H -3.347 2.040 2.736; H 2.349 -2.700 -1.266; H 1.034 -2.000 -2.236; H -3.132 0.227 1.059; H -2.320 -0.081 2.611; H 3.040 -0.532 -0.452; H 2.049 0.324 -1.664"}, "GaC14H32NO (the monomer)": {"search": "The learned potential OrbMol-v2 relaxed 72 shaken starts, with its groups turned and its ligands swung about the metal. DFT relaxed the shape that it has in the crystal's start, and the potential's lowest. The second ended lower, by 70.2 kJ/mol.", "net_unpaired_electrons": 0, "ligand_atoms_at_bonding_distance": "Ga has 2 C and 1 N and 1 O", "dipole_D": 5.26, "structure_Å": "Ga -0.238 -0.076 0.596; O 1.019 0.678 1.788; N 1.336 0.244 -0.919; C 0.083 -0.643 -2.816; C 2.413 0.208 -3.166; C 0.545 1.817 -2.684; C -1.474 -2.737 0.110; C -0.483 -2.300 2.367; C 1.005 -2.765 0.431; C -2.604 0.793 1.867; C -1.417 2.608 0.647; C -2.795 0.929 -0.617; C 2.295 0.834 1.236; C 2.207 1.238 -0.239; C 1.101 0.422 -2.397; C -0.303 -2.089 0.855; C -1.852 1.141 0.570; H 1.799 -0.671 -0.819; H 0.458 -1.657 -2.601; H -0.872 -0.508 -2.287; H -0.110 -0.579 -3.897; H 2.835 -0.790 -2.956; H 3.167 0.966 -2.909; H 2.231 0.273 -4.249; H 0.275 1.886 -3.748; H -0.358 2.014 -2.090; H 1.281 2.607 -2.475; H -1.519 -3.824 0.327; H -1.388 -2.628 -0.985; H -2.443 -2.306 0.413; H 0.331 -1.829 2.942; H -0.487 -3.383 2.603; H -1.435 -1.883 2.733; H 0.984 -3.843 0.691; H 1.882 -2.331 0.942; H 1.175 -2.715 -0.660; H -1.966 0.913 2.759; H -2.989 -0.240 1.860; H -3.476 1.467 1.991; H -2.303 3.262 0.783; H -0.733 2.780 1.492; H -0.907 2.946 -0.270; H -2.336 1.211 -1.579; H -3.703 1.555 -0.500; H -3.131 -0.118 -0.700; H 2.902 -0.103 1.307; H 2.861 1.615 1.781; H 1.726 2.224 -0.316; H 3.212 1.287 -0.697"}}}, "run_times": ["r²SCAN single point on a molecule, to choose its spin, in VASP (98 atoms): 89 s on 32 vCPUs (Intel Xeon).", "rev-vdW-DF2 relaxation of a crystal and its cell in VASP (196 atoms): 2,388 s on 16 vCPUs (AMD EPYC).", "single points on a crystal, up to r²SCAN+rVV10, in VASP (196 atoms): 954 s on 16 vCPUs (Intel Xeon).", "single points on a crystal, up to PBE0, in VASP (196 atoms): 5,537 s on 16 vCPUs (AMD EPYC).", "rev-vdW-DF2 single point on a molecule in its crystal's shape, in VASP (98 atoms): 428 s on 32 vCPUs (AMD EPYC).", "a search of a molecule's shapes, with the learned potential OrbMol-v2, 3 runs (49 to 98 atoms): 437 to 1,567 s each on 8 vCPUs (AMD EPYC, Intel Xeon).", "rev-vdW-DF2 relaxation of a molecule in VASP, 2 runs (98 atoms): 1,252 to 1,685 s each on 32 vCPUs (AMD EPYC, Intel Xeon).", "single points on a molecule, up to r²SCAN+rVV10, in VASP (98 atoms): 799 s on 32 vCPUs (Intel Xeon).", "single points on a molecule, up to PBE0, in VASP (98 atoms): 578 s on 32 vCPUs (Intel Xeon).", "r²SCAN single point on a molecule, to choose its spin, in VASP (49 atoms): 69 s on 16 vCPUs (AMD EPYC).", "rev-vdW-DF2 relaxation of a molecule in VASP, 2 runs (49 atoms): 423 to 1,520 s each on 16 vCPUs (AMD EPYC).", "single points on a molecule, up to r²SCAN+rVV10, in VASP (49 atoms): 529 s on 16 vCPUs (AMD EPYC).", "single points on a molecule, up to PBE0, in VASP (49 atoms): 248 s on 16 vCPUs (AMD EPYC)."]}